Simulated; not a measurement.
{"formula": "InV3O9", "space_group": "C2/c", "property": "surface energy and band edges", "of": {"face": "(1 1 1)", "terminations": ["O, with O (out of 3 O) at 0.35 Å and O at 1.43 Å beneath it as cut", "O, with 2 O (out of 3 O) at 0.38 Å and O at 1.43 Å beneath it as cut"]}, "method": {"name": "r²SCAN on a slab", "program": "dft"}, "notes": ["The cut isn't flat, but goes round some atoms.", "The cut breaks 4.0 In–O (2.13 to 2.15 Å) and 1.0 V–O (1.76 Å) bonds per nm², for the two new faces together.", "The slab's two sides differ, so its energy and stress are their means, and any pair of numbers is in the order of the terminations.", "The slab is bare and stoichiometric. A learned potential (PET-OMat) chose its cut.", "The remaining notes are on the crystal's structure and ground state.", "In our tests on thirteen oxides of pentavalent V, the gap in r²SCAN was from 13% narrower than the measured one to 30% wider, and more often wider."], "caution": "Some of these results are doubtful; see the notes after them.", "values": {"mean_surface_energy_J_per_m2": null, "ionisation_energy_eV": null, "electron_affinity_eV": null}, "structure": {"cell": {"a": 14.443, "b": 7.193, "c": 10.341, "beta": 125.92}, "sites": [["In", "4c", 0.25, 0.25, 0], ["V", "4e", 0, 0.4651, 0.25], ["V", "8f", 0.1159, 0.1016, 0.1773], ["O", "4a", 0, 0, 0], ["O", "8f", 0.0692, 0.3217, 0.193], ["O", "8f", 0.0967, 0.4039, 0.9025], ["O", "8f", 0.1534, 0.0296, 0.8324], ["O", "8f", 0.2252, 0.1266, 0.1666]], "relaxed_in": "r²SCAN", "starting_structure": "a calculated one from the Alexandria database", "slab": {"atoms": 130, "thickness_A": 21.7, "surface_cell": {"a": 8.07, "b": 12.6, "gamma": 79.8}}}, "ground_state": {"method": "r²SCAN", "program": "dft", "energy_above_hull_meV_per_atom": 2, "magnetic_order": "none"}, "notes_on_the_results": {"notes": ["As cut, the slab has an electric field inside, from a polar cut or from charge that passes between its sides, and it wasn't relaxed. Another termination of this face needn't have one. Such a field tilts a slab's levels, and makes its energy depend on its thickness. So its figures are unreliable, and none is given as a value."], "on_the_method": {"known_error": "None applies, since it gives no value."}}, "run_times": {"this_property": ["The learned potential PET-OMat, first guess at the structure, which DFT may not use (26 atoms): 10 s on 4 vCPUs (AMD EPYC).", "The learned potential PET-OMat, screening and relaxations of candidate slabs, 6 runs: from 3.1 min (at most 128 atoms, 1 face) to 21 min (at most 128 atoms, 13 faces) on 16 vCPUs (AMD EPYC), summing to 52 min.", "r²SCAN single point, 15 runs: from 15 s (52 atoms, 4 k-points, cell with vacuum) to 10 min (130 atoms, 35 k-points, cell with vacuum) on 16 vCPUs (AMD EPYC), summing to 40 min.", "r²SCAN single point, 5 runs (26 atoms): from 18 s (30 k-points) to 24 s (36 k-points) on 4 vCPUs (AMD EPYC), summing to 1.7 min.", "r²SCAN relaxation in a fixed cell, 2 runs (6 k-points, cell with vacuum, 8 steps): 39 s (52 atoms) and 58 s (78 atoms) on 16 vCPUs (AMD EPYC).", "r²SCAN single point with band energies (78 atoms, 6 k-points, bands at 14 k-points, cell with vacuum): 84 s on 16 vCPUs (AMD EPYC).", "r²SCAN single point with band energies, 2 runs (26 atoms, bands at 1 k-point): 12 s (18 k-points) and 13 s (16 k-points) on 4 vCPUs (AMD EPYC).", "HSE06 single point with band energies (26 atoms, 16 k-points, bands at 2 k-points): 30 s on 16 vCPUs (AMD EPYC).", "HSE06 single point (52 atoms, 4 k-points, cell with vacuum): 69 s on 16 vCPUs (AMD EPYC).", "Together these used 26 vCPU-hours.", "These runs were for 5 cuts of its faces together."]}}